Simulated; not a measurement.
{"formula": "LaCu3S3", "space_group": "P-31m", "property": "refractive index and optical absorption", "method": {"name": "r²SCAN by independent particles, moved to HSE06's gap, without excitons, local fields, phonons or spin–orbit coupling", "program": "dft", "known_error": "In our tests on 54 crystals with direct gaps over 1.2 eV, it missed the refractive index measured below the gap by 3% on average, while Abbe numbers were about a quarter too high, and absorption near the edge was often only half the measured."}, "notes": ["r²SCAN misplaces the f levels of La, so the transitions from or to them are unreliable.", "The onsets share the error of HSE06's gap. In our tests on 80 compounds of Cu or Ag, HSE06 missed the measured gap by 0.35 eV on average, and was usually too narrow.", "The remaining notes are on the crystal's structure and ground state.", "r²SCAN puts Cu's and Ag's filled d levels too high, so such a compound's gap is typically 0.6 to 1.1 eV too narrow, and can close."], "values": {"refractive_index_at_long_wavelengths": 2.84, "electronic_permittivity": 8.08, "refractive_index_at_589_nm": 3.24, "refractive_index_at_589_nm_by_polarisation": {"across c": 3.14, "along c": 3.43}, "birefringence_at_long_wavelengths": 0.16, "birefringence_at_589_nm": 0.284, "abbe_number": null, "onset_of_direct_absorption_at_1_per_μm_eV": 2.55, "onset_above_band_gap_eV": 0.51, "onset_of_direct_absorption_at_10_per_μm_eV": 2.64, "direct_absorption_at_589_nm_per_μm": 0, "efficiency_of_an_ideal_solar_cell_0.5_μm_thick_by_direct_absorption_percent": 9.5}, "structure": {"cell": {"a": 6.75, "c": 6.672}, "sites": [["La", "2c", "1/3", "2/3", 0], ["Cu", "6k", 0.34, 0, 0.3729], ["S", "6k", 0.3296, 0, 0.7318]], "relaxed_in": "r²SCAN", "starting_structure": "a guess, made by putting other elements into another crystal's structure, and relaxing or resizing it with learned potentials"}, "ground_state": {"method": "r²SCAN", "program": "dft", "energy_above_hull_meV_per_atom": 38, "magnetic_order": "none"}, "notes_on_the_results": {"notes": ["Every transition is moved up by 0.69 eV, which makes the least direct gap 2.36 eV, as in HSE06. The band gap in HSE06 is 2.04 eV, and without phonons nothing is absorbed between the two.", "The transition across r²SCAN's least direct gap, at Γ, is weak: its Kane energy 2|p|²/m is 0.25 eV, as a mean over polarisations (0.38 across c and 0.00 along c). That is summed over the 2 transitions within about 0.03 eV of the lowest. The first transition at that point whose mean Kane energy is 1 eV or more lies 0.23 eV higher.", "The polarisations' onsets lie close together: their spread, from where one reaches 1 per μm to where all do, is 0.05 eV.", "Up to 9 eV, the mean ε₂, smoothed by 0.1 eV, has peaks of 11 at 3.1 eV, 9.4 at 3.9 eV and 7.3 at 8.3 eV.", "The mean index rises by 0.7187 from 656 to 486 nm, for an Abbe number of 3.1, which doesn't count, since the crystal absorbs at or near those wavelengths.", "Sunlight (AM1.5G) offers 13.7 mA/cm² above the band gap of 2.04 eV, of which a film 500 nm thick on a mirror, with no reflection at its front, absorbs 6.0 by direct transitions. With only the radiative loss of a perfect absorber with that gap, a film's efficiency would be 9.5%. With so indirect a gap a real film also absorbs with a phonon's help, as silicon does, and could be far more efficient."]}, "run_times": {"this_property": ["HSE06 single point (14 atoms, 4×4×4 k-mesh): 21 s on 16 vCPUs (AMD EPYC).", "r²SCAN single point with independent-particle optics (14 atoms, 81 k-points, 162 bands, k·p interpolation between the k-points): 1.9 min on 4 vCPUs (AMD EPYC).", "r²SCAN single point with independent-particle optics (14 atoms, 81 k-points, 1 k-point for the optics, 47 empty bands): 21 s on 4 vCPUs (AMD EPYC).", "Together these used 14 vCPU-minutes."]}}